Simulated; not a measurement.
{"formula": "MgMnRh2", "space_group": "P4/mmm", "property": "magnetocrystalline anisotropy and orbital moments", "method": {"name": "r²SCAN with spin–orbit coupling, in the projected form, by second variation, summed by tetrahedra", "program": "dft", "known_error": "On 20 ferromagnetic metals in our tests, given their measured structures and orders, it had the measured easy direction for 16 and the anisotropy constant within a factor of two for 10, but another order can reverse its sign. r²SCAN has no unique form for spins that can tilt. On 60 random magnets with small cells, in the DFT code but with smearing, older PAW data and coarser k-meshes, the spin–orbit part in its multicollinear form, which we trust less, differed from the projected form's by a median of 21%, and had the other sign for 6. In the projected form, second variation came within 10% of self-consistent runs for 56 of the 58 of those that had both."}, "notes": ["In the calculated order, spins are opposed in half of the Mn–Mn pairs at 3.05 Å and in half at 4.31 Å. The real crystal's pattern can be another.", "The anisotropy is for 0 K, and includes the dipolar energy. We haven't tested the orbital moments against measurements.", "The remaining notes are on the crystal's structure and ground state.", "r²SCAN can give a metal moments that are too large, or that the real one lacks, and can choose the wrong order."], "structure": {"cell": {"a": 4.311, "c": 3.054}, "sites": [["Mg", "1a", 0, 0, 0], ["Mn", "1c", 0.5, 0.5, 0], ["Rh", "2e", 0, 0.5, 0.5]], "relaxed_in": "r²SCAN", "starting_structure": "a calculated one from the Open Quantum Materials Database"}, "values": {"anisotropy_constant_MJ_per_m3": -0.37, "anisotropy_energy_meV_per_magnetic_atom": -0.13, "easy_plane_at_right_angles_to": "c", "direction_is_clear_of_the_k_point_error": true, "orbital_moments_μB": {"spins along c": {"Mn": 0.022, "Rh": 0.002}, "spins along b": {"Mn": 0.02, "Rh": -0.004}}}, "ground_state": {"method": "r²SCAN", "program": "dft", "energy_above_hull_meV_per_atom": 0, "magnetic_order": "antiferromagnetic"}, "notes_on_the_results": {"notes": ["Spin–orbit coupling is added to the collinear state by second variation. In r²SCAN the spin moments within atomic spheres are Mn ±3.84; Rh ±0.27 and 0.00 μB.", "The spins lie in the plane at right angles to c. Along c they cost 0.131 meV per magnetic atom more, so K = −0.368 MJ/m³, to within about 0.069 from the k-points and how they are summed. The order has less symmetry than the crystal, and this is for the domain whose spins are reversed by the shortest step along b and kept by that along a.", "In meV per magnetic atom, the energy along b less that along c is made of −0.130 from spin–orbit coupling in second variation with smearing, −0.032 from removing the smearing and +0.032 from the dipolar fields between the atoms (without a sample's shape). Half the change in each element's spin–orbit energy is Mg +0.000, Mn −0.012, Rh −0.103. That splits what two elements cause together equally between them, and would add up to the first part if second order were exact.", "Orbital moments are means over a site's atoms, projected on orthogonalised (Löwdin) atomic orbitals, in second variation, and positive where parallel to the atom's spin.", "The dipolar part is summed over the spin density of the run without spin–orbit coupling. It leaves out each atom's field on itself, taking an atom to be all the points that lie nearest to it.", "In its projected form, r²SCAN sees the spin density only along the direction that is being tested, so a tilt of the spins away from that direction has no exchange field.", "The finest k-mesh has 1,800 points. The directions' energies are summed on it by tetrahedra, which have no smearing but converge more slowly with the k-mesh. The density, the spin and orbital moments and the elements' shares have a Gaussian smearing of 0.1 eV. The PAW data and the cutoff, of 528 eV, are the defaults of the DFT code."]}, "run_times": {"this_property": ["r²SCAN single point (16 atoms, 225 k-points, spin-polarised): 76 s on 8 vCPUs (Intel Xeon).", "NumPy and SciPy, dipolar sum over the spin density: 16 s on 8 vCPUs (Intel Xeon).", "r²SCAN single point with force-theorem magnetic anisotropy, continued from the converged state (16 atoms, 225 k-points, 1,800-point k-mesh for the non-self-consistent bands, spin-polarised): 23 min on 8 vCPUs (Intel Xeon).", "Together these used 3.3 vCPU-hours."]}}